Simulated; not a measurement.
{"material": "monolayer TiS₃ on TiS₂", "family": "contacts to monolayer semiconductors", "design": {"channel": "TiS3", "contact": "TiS2", "face": null}, "system": "monolayer TiS₃ on TiS₂", "channel": "TiS₃", "contact": "TiS₂", "contact_structure": "1T", "contact_face": "(0001)", "method": "One unstrained sheet on a slab of the contact, relaxed in r²SCAN+rVV10 by our DFT code, with 0.1 eV of Gaussian smearing, from a structure that the learned potential PET-MAD had chosen and relaxed. The free sheet's HSE06 band edges, with spin–orbit shifts from r²SCAN in VASP, are placed by the electrostatic potential at the sheet's innermost atoms. The values are the cells' weighted mean.", "check_against_measurements": {"summary": "Against published spectra of 18 monolayers on clean conductors (such as those of Bruix et al.), hole barriers were 0.20 eV off (root mean square, and 0.64 at worst), and the change from one channel to another 0.13 eV off, while three monolayer transistors' electron barriers (Xing et al. and Liu et al.) were 0.16 to 0.63 eV under the calculated ones. The change from one contact to another is much less sure: in those spectra it was 0.23 eV off, no better than predicting no change (0.20), and in devices, mostly of thicker flakes that were calculated as one sheet, it was 0.34 eV off against 0.42, a gain that rests on one laboratory's series, with only 5 of 14 large calculated changes measured at half their size or more. One more measured contact gave no result, as its relaxation didn't settle. A later comparison, with one spectrum each of MoSSe, WSSe, PtTe₂, phosphorene, arsenene and PbI₂ (such as that of Sakano et al.), was worse: their hole barriers were 0.38 eV off (0.73 for phosphorene), and a change of channel 0.41 eV, against 0.73 for predicting none. Beyond those, only the dichalcogenides of Mo and W, PtSe₂, InSe and GaSe were compared. The other properties, the metallic compounds and most of the other contacts weren't.", "properties": {"electron barrier": {"bar": "missed, with an error of 0.23 eV in a change of contact in spectra, against 0.20 for predicting no change, though it met the bar in devices and, over all the spectra, for a change of channel", "least_change_taken_as_resolved": "0.45 eV"}, "hole barrier": {"bar": "missed, with an error of 0.23 eV in a change of contact in spectra, against 0.20 for predicting no change, though it met the bar in devices and, over all the spectra, for a change of channel", "least_change_taken_as_resolved": "0.45 eV"}}, "failed": {"a barrier's change between two contacts, against spectra": "an error in a change of 0.23 eV, against a bar of 0.40 and 0.20 for predicting no change, though it beat that against devices"}}, "limits": "This is an ideal, clean and static contact to an undoped sheet, unlike a metal that is evaporated straight onto one. The free sheet's edges are moved rigidly, which leaves out the contact's screening of the gap and the mixing of their states. Barriers read from transistors can be far lower. Only pure Fe, Co and Ni have spin, and no charge density wave is looked for, though a contact's free top layer can relax into one. The sheet can shift one thin slab's work function by up to about 0.3 eV.", "definitions": "The electron barrier is the sheet's conduction edge less the Fermi level, and the hole barrier the Fermi level less its valence edge. The spacing is between the two facing planes of atoms. The work of separation parts the two without letting either relax.", "free_sheet": {"structure": "ZrSe₃ type", "lattice_A": [3.401, 5.006], "ionisation_energy_eV": 5.817, "electron_affinity_eV": 4.702}, "values": {"electron_barrier_eV": 0.888, "hole_barrier_eV": 0.227, "work_function_of_slab_underside_eV": 5.924, "vacuum_level_change_on_adding_sheet_eV": -0.337, "rigid_work_of_separation_J_per_m2": 0.291, "spacing_between_outer_planes_A": 3.275}, "cells": [{"contact_thickness": "2 layers", "contact_strains": [0.0329, -0.0181], "area_A2": 102.15, "weight": 0.807, "values": {"electron_barrier_eV": 0.889, "hole_barrier_eV": 0.227, "work_function_of_slab_underside_eV": 5.931, "vacuum_level_change_on_adding_sheet_eV": -0.343, "rigid_work_of_separation_J_per_m2": 0.289, "spacing_between_outer_planes_A": 3.278}, "largest_force_eV_per_A": 0.03, "structure_from_learned_potential": {"cell_A": [[3.401, 5.006, 0.0], [-13.604, 10.012, 0.0], [0.0, 0.0, 31.697]], "symbols": ["Ti", "Ti", "S", "S", "S", "S", "S", "S", "Ti", "Ti", "S", "S", "S", "S", "S", "S", "Ti", "Ti", "S", "S", "S", "S", "S", "S", "Ti", "Ti", "S", "S", "S", "S", "S", "S", "Ti", "Ti", "S", "S", "S", "S", "S", "S", "Ti", "Ti", "S", "S", "S", "S", "S", "S", "S", "S", "S", "S", "S", "S", "S", "S", "S", "S", "Ti", "Ti", "Ti", "Ti", "Ti", "Ti", "Ti", "Ti", "Ti", "Ti", "S", "S", "S", "S", "S", "S", "S", "S", "S", "S", "S", "S", "S", "S", "S", "S", "S", "S", "S", "S", "Ti", "Ti", "Ti", "Ti", "Ti", "Ti", "Ti", "Ti", "Ti", "Ti", "S", "S", "S", "S", "S", "S", "S", "S", "S", "S"], "positions_A": [[-13.324, 16.895, 23.19], [-11.63, 19.405, 20.514], [-13.322, 18.392, 19.007], [-11.627, 17.908, 24.694], [-13.348, 20.423, 19.034], [-11.622, 20.882, 24.692], [-13.324, 19.398, 22.285], [-11.625, 16.899, 21.422], [-9.922, 11.893, 23.192], [-8.219, 14.396, 20.515], [-9.913, 13.39, 19.0], [-8.225, 12.906, 24.696], [-9.925, 15.422, 19.038], [-8.222, 15.88, 24.692], [-9.922, 14.394, 22.282], [-8.22, 11.896, 21.424], [-9.923, 16.897, 23.188], [-8.224, 19.404, 20.512], [-9.922, 18.378, 19.036], [-8.226, 17.91, 24.694], [-9.938, 20.41, 19.002], [-8.221, 20.883, 24.691], [-9.923, 19.4, 22.281], [-8.219, 16.9, 21.423], [-6.52, 11.893, 23.192], [-4.816, 14.403, 20.52], [-6.496, 13.379, 19.028], [-4.823, 12.905, 24.697], [-6.526, 15.411, 19.019], [-4.82, 15.881, 24.694], [-6.519, 14.397, 22.286], [-4.817, 11.896, 21.425], [-3.12, 6.884, 23.191], [-1.426, 9.388, 20.517], [-3.123, 8.373, 19.018], [-1.423, 7.895, 24.696], [-3.124, 10.405, 19.017], [-1.418, 10.871, 24.694], [-3.12, 9.388, 22.287], [-1.42, 6.886, 21.422], [-3.119, 11.892, 23.194], [-1.42, 14.4, 20.516], [-3.113, 13.384, 19.021], [-1.421, 12.902, 24.697], [-3.122, 15.417, 19.02], [-1.419, 15.88, 24.695], [-3.116, 14.397, 22.288], [-1.42, 11.893, 21.425], [0.498, 3.524, 15.597], [0.133, 0.031, 15.594], [-2.2, 5.521, 15.675], [-2.547, 2.017, 15.636], [-4.953, 7.525, 15.751], [-5.27, 4.019, 15.718], [-7.717, 9.543, 15.711], [-8.039, 6.035, 15.746], [-10.43, 11.549, 15.63], [-10.78, 8.042, 15.667], [-1.45, 3.69, 14.226], [1.606, 5.188, 14.19], [-4.162, 5.702, 14.319], [-1.102, 7.2, 14.269], [-6.893, 7.692, 14.342], [-3.827, 9.2, 14.352], [-9.626, 9.684, 14.264], [-6.559, 11.19, 14.309], [1.264, 1.676, 14.188], [-9.284, 13.187, 14.218], [-0.699, 1.87, 12.805], [2.378, 3.354, 12.802], [-3.433, 3.884, 12.875], [-0.37, 5.384, 12.832], [-6.139, 5.862, 12.941], [-3.089, 7.382, 12.916], [-8.834, 7.838, 12.909], [-5.784, 9.35, 12.938], [-11.556, 9.846, 12.826], [-8.492, 11.341, 12.867], [0.34, 3.504, 9.805], [0.0, 0.0, 9.805], [-2.381, 5.507, 9.805], [-2.721, 2.002, 9.805], [-5.102, 7.509, 9.805], [-5.442, 4.005, 9.805], [-7.822, 9.511, 9.805], [-8.162, 6.007, 9.805], [-10.543, 11.514, 9.805], [-10.883, 8.01, 9.805], [-1.587, 3.671, 8.404], [1.474, 5.173, 8.404], [-4.308, 5.673, 8.404], [-1.247, 7.175, 8.404], [-7.029, 7.676, 8.404], [-3.968, 9.178, 8.404], [-9.75, 9.678, 8.404], [-6.689, 11.18, 8.404], [1.134, 1.669, 8.404], [-9.41, 13.182, 8.404], [-0.794, 1.836, 7.0], [2.267, 3.337, 7.0], [-3.514, 3.838, 7.0], [-0.454, 5.34, 7.0], [-6.235, 5.84, 7.0], [-3.174, 7.342, 7.0], [-8.956, 7.843, 7.0], [-5.895, 9.344, 7.0], [-11.677, 9.845, 7.0], [-8.616, 11.347, 7.0]]}, "structure_after_dft": {"cell_A": [[3.401, 5.006, 0.0], [-13.604, 10.012, 0.0], [0.0, 0.0, 31.697]], "symbols": ["Ti", "Ti", "S", "S", "S", "S", "S", "S", "Ti", "Ti", "S", "S", "S", "S", "S", "S", "Ti", "Ti", "S", "S", "S", "S", "S", "S", "Ti", "Ti", "S", "S", "S", "S", "S", "S", "Ti", "Ti", "S", "S", "S", "S", "S", "S", "Ti", "Ti", "S", "S", "S", "S", "S", "S", "S", "S", "S", "S", "S", "S", "S", "S", "S", "S", "Ti", "Ti", "Ti", "Ti", "Ti", "Ti", "Ti", "Ti", "Ti", "Ti", "S", "S", "S", "S", "S", "S", "S", "S", "S", "S", "S", "S", "S", "S", "S", "S", "S", "S", "S", "S", "Ti", "Ti", "Ti", "Ti", "Ti", "Ti", "Ti", "Ti", "Ti", "Ti", "S", "S", "S", "S", "S", "S", "S", "S", "S", "S"], "positions_A": [[-13.32, 16.902, 23.109], [-11.624, 19.408, 20.443], [-13.323, 18.4, 18.927], [-11.618, 17.92, 24.606], [-13.336, 20.433, 18.97], [-11.619, 20.89, 24.609], [-13.321, 19.402, 22.215], [-11.624, 16.903, 21.336], [-9.917, 11.899, 23.109], [-8.213, 14.397, 20.442], [-9.915, 13.39, 18.924], [-8.218, 12.917, 24.611], [-9.912, 15.425, 18.963], [-8.219, 15.887, 24.606], [-9.918, 14.398, 22.211], [-8.216, 11.899, 21.34], [-9.919, 16.904, 23.102], [-8.218, 19.408, 20.439], [-9.921, 18.378, 18.972], [-8.221, 17.922, 24.606], [-9.926, 20.412, 18.919], [-8.215, 20.891, 24.606], [-9.919, 19.41, 22.211], [-8.214, 16.904, 21.338], [-6.516, 11.9, 23.111], [-4.81, 14.406, 20.45], [-6.496, 13.38, 18.958], [-4.816, 12.917, 24.612], [-6.512, 15.413, 18.942], [-4.816, 15.888, 24.61], [-6.516, 14.403, 22.217], [-4.814, 11.898, 21.343], [-3.117, 6.89, 23.108], [-1.421, 9.389, 20.446], [-3.125, 8.376, 18.944], [-1.417, 7.907, 24.609], [-3.11, 10.411, 18.94], [-1.415, 10.878, 24.61], [-3.118, 9.394, 22.216], [-1.416, 6.89, 21.338], [-3.116, 11.898, 23.112], [-1.416, 14.404, 20.442], [-3.12, 13.385, 18.95], [-1.414, 12.914, 24.612], [-3.115, 15.42, 18.945], [-1.416, 15.888, 24.613], [-3.112, 14.402, 22.219], [-1.418, 11.898, 21.342], [0.424, 3.524, 15.606], [0.084, 0.006, 15.606], [-2.274, 5.516, 15.666], [-2.6, 1.998, 15.632], [-5.017, 7.522, 15.729], [-5.321, 4.003, 15.702], [-7.777, 9.536, 15.706], [-8.081, 6.013, 15.73], [-10.494, 11.543, 15.637], [-10.822, 8.021, 15.671], [-1.476, 3.646, 14.213], [1.504, 5.203, 14.208], [-4.188, 5.659, 14.291], [-1.204, 7.215, 14.281], [-6.919, 7.651, 14.328], [-3.93, 9.217, 14.336], [-9.653, 9.643, 14.264], [-6.661, 11.211, 14.308], [1.237, 1.635, 14.203], [-9.386, 13.206, 14.231], [-0.757, 1.852, 12.815], [2.331, 3.325, 12.815], [-3.493, 3.868, 12.868], [-0.41, 5.353, 12.833], [-6.204, 5.856, 12.926], [-3.128, 7.354, 12.903], [-8.904, 7.834, 12.905], [-5.833, 9.33, 12.928], [-11.623, 9.839, 12.837], [-8.542, 11.32, 12.873], [0.34, 3.504, 9.923], [0.0, 0.0, 9.923], [-2.381, 5.507, 9.923], [-2.721, 2.002, 9.923], [-5.102, 7.509, 9.923], [-5.442, 4.005, 9.923], [-7.822, 9.511, 9.923], [-8.162, 6.007, 9.923], [-10.543, 11.514, 9.923], [-10.883, 8.01, 9.923], [-1.587, 3.671, 8.526], [1.474, 5.173, 8.526], [-4.308, 5.673, 8.526], [-1.247, 7.175, 8.526], [-7.029, 7.676, 8.526], [-3.968, 9.178, 8.526], [-9.75, 9.678, 8.526], [-6.689, 11.18, 8.526], [1.134, 1.669, 8.526], [-9.41, 13.182, 8.526], [-0.794, 1.836, 7.127], [2.267, 3.337, 7.127], [-3.514, 3.838, 7.127], [-0.454, 5.34, 7.127], [-6.235, 5.84, 7.127], [-3.174, 7.342, 7.127], [-8.956, 7.843, 7.127], [-5.895, 9.344, 7.127], [-11.677, 9.845, 7.127], [-8.616, 11.347, 7.127]]}}, {"contact_thickness": "2 layers", "contact_strains": [-0.0214, -0.0404], "area_A2": 170.26, "weight": 0.193, "values": {"electron_barrier_eV": 0.885, "hole_barrier_eV": 0.23, "work_function_of_slab_underside_eV": 5.896, "vacuum_level_change_on_adding_sheet_eV": -0.311, "rigid_work_of_separation_J_per_m2": 0.302, "spacing_between_outer_planes_A": 3.266}, "largest_force_eV_per_A": 0.005, "structure_from_learned_potential": {"cell_A": [[0.0, 10.012, 0.0], [-17.005, 0.0, 0.0], [0.0, 0.0, 32.134]], "symbols": ["Ti", "Ti", "S", "S", "S", "S", "S", "S", "Ti", "Ti", "S", "S", "S", "S", "S", "S", "Ti", "Ti", "S", "S", "S", "S", "S", "S", "Ti", "Ti", "S", "S", "S", "S", "S", "S", "Ti", "Ti", "S", "S", "S", "S", "S", "S", "Ti", "Ti", "S", "S", "S", "S", "S", "S", "Ti", "Ti", "S", "S", "S", "S", "S", "S", "Ti", "Ti", "S", "S", "S", "S", "S", "S", "Ti", "Ti", "S", "S", "S", "S", "S", "S", "Ti", "Ti", "S", "S", "S", "S", "S", "S", "S", "S", "S", "S", "S", "S", "S", "S", "S", "S", "S", "S", "S", "S", "S", "S", "S", "S", "Ti", "Ti", "Ti", "Ti", "Ti", "Ti", "Ti", "Ti", "Ti", "Ti", "Ti", "Ti", "Ti", "Ti", "Ti", "Ti", "Ti", "Ti", "S", "S", "S", "S", "S", "S", "S", "S", "S", "S", "S", "S", "S", "S", "S", "S", "S", "S", "S", "S", "S", "S", "S", "S", "S", "S", "S", "S", "S", "S", "S", "S", "S", "S", "S", "S", "Ti", "Ti", "Ti", "Ti", "Ti", "Ti", "Ti", "Ti", "Ti", "Ti", "Ti", "Ti", "Ti", "Ti", "Ti", "Ti", "Ti", "Ti", "S", "S", "S", "S", "S", "S", "S", "S", "S", "S", "S", "S", "S", "S", "S", "S", "S", "S"], "positions_A": [[-24.597, 6.703, 23.624], [-22.894, 9.209, 20.956], [-24.572, 8.186, 19.46], [-22.901, 7.715, 25.132], [-24.6, 10.218, 19.448], [-22.896, 10.691, 25.133], [-24.596, 9.205, 22.719], [-22.891, 6.704, 21.863], [-24.595, 11.709, 23.626], [-22.894, 14.213, 20.956], [-24.583, 13.201, 19.446], [-22.9, 12.721, 25.134], [-24.589, 15.234, 19.463], [-22.897, 15.697, 25.13], [-24.596, 14.211, 22.719], [-22.893, 11.71, 21.862], [-21.193, 6.703, 23.632], [-19.498, 9.207, 20.956], [-21.192, 8.19, 19.459], [-19.495, 7.715, 25.134], [-21.2, 10.222, 19.457], [-19.491, 10.691, 25.13], [-21.194, 9.206, 22.726], [-19.495, 6.704, 21.862], [-21.195, 11.709, 23.632], [-19.498, 14.215, 20.956], [-21.183, 13.197, 19.456], [-19.494, 12.721, 25.131], [-21.208, 15.229, 19.459], [-19.491, 15.697, 25.133], [-21.194, 14.212, 22.726], [-19.497, 11.71, 21.862], [-17.794, 6.703, 23.626], [-16.1, 9.209, 20.945], [-17.793, 8.196, 19.442], [-16.092, 7.715, 25.123], [-17.819, 10.228, 19.463], [-16.089, 10.69, 25.123], [-17.792, 9.205, 22.719], [-16.098, 6.704, 21.853], [-17.792, 11.709, 23.624], [-16.099, 14.212, 20.945], [-17.803, 13.191, 19.462], [-16.093, 12.721, 25.124], [-17.809, 15.223, 19.445], [-16.088, 15.696, 25.122], [-17.791, 14.211, 22.719], [-16.094, 11.71, 21.852], [-14.392, 6.703, 23.614], [-12.694, 9.208, 20.939], [-14.395, 8.18, 19.464], [-12.696, 7.715, 25.118], [-14.409, 10.213, 19.431], [-12.691, 10.69, 25.117], [-14.391, 9.206, 22.708], [-12.689, 6.704, 21.847], [-14.392, 11.709, 23.616], [-12.694, 14.213, 20.938], [-14.392, 13.204, 19.429], [-12.695, 12.721, 25.118], [-14.411, 15.237, 19.464], [-12.692, 15.696, 25.117], [-14.391, 14.211, 22.708], [-12.694, 11.71, 21.847], [-10.991, 6.703, 23.616], [-9.288, 9.206, 20.945], [-10.981, 8.198, 19.431], [-9.298, 7.715, 25.125], [-10.993, 10.231, 19.464], [-9.295, 10.691, 25.122], [-10.992, 9.205, 22.708], [-9.288, 6.704, 21.852], [-10.992, 11.709, 23.614], [-9.288, 14.216, 20.946], [-10.975, 13.187, 19.463], [-9.298, 12.721, 25.123], [-10.998, 15.22, 19.433], [-9.294, 15.696, 25.123], [-10.992, 14.212, 22.708], [-9.284, 11.71, 21.854], [-14.073, 8.346, 15.981], [-14.073, 5.012, 15.981], [-11.285, 6.679, 15.984], [-8.481, 8.346, 16.056], [-14.073, 1.673, 15.987], [-11.285, 3.34, 15.978], [-8.481, 5.011, 16.056], [-5.629, 6.679, 16.141], [-2.749, 8.347, 16.137], [-11.285, 0.006, 15.978], [-8.479, 1.673, 16.064], [-5.629, 3.34, 16.135], [-2.749, 5.012, 16.137], [0.113, 6.679, 16.068], [-5.629, 0.005, 16.135], [-2.749, 1.674, 16.143], [0.114, 3.341, 16.062], [0.114, 0.006, 16.062], [-13.16, 6.678, 14.51], [-13.162, 3.34, 14.511], [-10.33, 5.009, 14.542], [-7.494, 6.678, 14.636], [-13.162, 10.016, 14.512], [-10.328, 1.672, 14.542], [-7.496, 3.341, 14.639], [-4.658, 5.01, 14.702], [-1.82, 6.678, 14.668], [-10.33, 8.346, 14.541], [-7.496, 10.015, 14.639], [-4.657, 1.672, 14.697], [-1.82, 3.34, 14.672], [-15.993, 5.01, 14.579], [-4.658, 8.346, 14.702], [-1.82, 10.016, 14.674], [-15.992, 1.672, 14.577], [-15.993, 8.346, 14.579], [-12.216, 8.347, 13.067], [-12.216, 5.009, 13.067], [-9.354, 6.678, 13.121], [-6.532, 8.347, 13.208], [-12.216, 1.672, 13.068], [-9.353, 3.341, 13.122], [-6.532, 5.01, 13.209], [-3.735, 6.678, 13.24], [-0.928, 8.348, 13.189], [-9.353, 10.016, 13.122], [-6.533, 1.672, 13.208], [-3.734, 3.342, 13.241], [-0.927, 5.009, 13.189], [-15.091, 6.678, 13.103], [-3.734, 10.015, 13.241], [-0.928, 1.672, 13.19], [-15.09, 3.341, 13.103], [-15.09, 10.016, 13.103], [-14.171, 8.343, 9.909], [-14.171, 5.006, 9.909], [-11.337, 6.675, 9.909], [-8.503, 8.343, 9.909], [-14.171, 1.669, 9.909], [-11.337, 3.337, 9.909], [-8.503, 5.006, 9.909], [-5.668, 6.675, 9.909], [-2.834, 8.343, 9.909], [-11.337, 0.0, 9.909], [-8.503, 1.669, 9.909], [-5.668, 3.337, 9.909], [-2.834, 5.006, 9.909], [0.0, 6.675, 9.909], [-5.668, 0.0, 9.909], [-2.834, 1.669, 9.909], [0.0, 3.337, 9.909], [0.0, 0.0, 9.909], [-13.226, 6.675, 8.457], [-13.226, 3.337, 8.457], [-10.392, 5.006, 8.457], [-7.558, 6.675, 8.457], [-13.226, 10.012, 8.457], [-10.392, 1.669, 8.457], [-7.558, 3.337, 8.457], [-4.724, 5.006, 8.457], [-1.89, 6.675, 8.457], [-10.392, 8.343, 8.457], [-7.558, 10.012, 8.457], [-4.724, 1.669, 8.457], [-1.89, 3.337, 8.457], [-16.061, 5.006, 8.457], [-4.724, 8.343, 8.457], [-1.89, 10.012, 8.457], [-16.061, 1.669, 8.457], [-16.061, 8.343, 8.457], [-12.282, 8.343, 7.0], [-12.282, 5.006, 7.0], [-9.447, 6.675, 7.0], [-6.613, 8.343, 7.0], [-12.282, 1.669, 7.0], [-9.447, 3.337, 7.0], [-6.613, 5.006, 7.0], [-3.779, 6.675, 7.0], [-0.945, 8.343, 7.0], [-9.447, 10.012, 7.0], [-6.613, 1.669, 7.0], [-3.779, 3.337, 7.0], [-0.945, 5.006, 7.0], [-15.116, 6.675, 7.0], [-3.779, 10.012, 7.0], [-0.945, 1.669, 7.0], [-15.116, 3.337, 7.0], [-15.116, 10.012, 7.0]]}, "structure_after_dft": {"cell_A": [[0.0, 10.012, 0.0], [-17.005, 0.0, 0.0], [0.0, 0.0, 32.134]], "symbols": ["Ti", "Ti", "S", "S", "S", "S", "S", "S", "Ti", "Ti", "S", "S", "S", "S", "S", "S", "Ti", "Ti", "S", "S", "S", "S", "S", "S", "Ti", "Ti", "S", "S", "S", "S", "S", "S", "Ti", "Ti", "S", "S", "S", "S", "S", "S", "Ti", "Ti", "S", "S", "S", "S", "S", "S", "Ti", "Ti", "S", "S", "S", "S", "S", "S", "Ti", "Ti", "S", "S", "S", "S", "S", "S", "Ti", "Ti", "S", "S", "S", "S", "S", "S", "Ti", "Ti", "S", "S", "S", "S", "S", "S", "S", "S", "S", "S", "S", "S", "S", "S", "S", "S", "S", "S", "S", "S", "S", "S", "S", "S", "Ti", "Ti", "Ti", "Ti", "Ti", "Ti", "Ti", "Ti", "Ti", "Ti", "Ti", "Ti", "Ti", "Ti", "Ti", "Ti", "Ti", "Ti", "S", "S", "S", "S", "S", "S", "S", "S", "S", "S", "S", "S", "S", "S", "S", "S", "S", "S", "S", "S", "S", "S", "S", "S", "S", "S", "S", "S", "S", "S", "S", "S", "S", "S", "S", "S", "Ti", "Ti", "Ti", "Ti", "Ti", "Ti", "Ti", "Ti", "Ti", "Ti", "Ti", "Ti", "Ti", "Ti", "Ti", "Ti", "Ti", "Ti", "S", "S", "S", "S", "S", "S", "S", "S", "S", "S", "S", "S", "S", "S", "S", "S", "S", "S"], "positions_A": [[-24.594, 6.705, 23.455], [-22.89, 9.213, 20.795], [-24.578, 8.187, 19.303], [-22.894, 7.723, 24.957], [-24.591, 10.222, 19.285], [-22.894, 10.693, 24.959], [-24.594, 9.209, 22.563], [-22.891, 6.705, 21.69], [-24.593, 11.711, 23.456], [-22.89, 14.209, 20.795], [-24.594, 13.201, 19.284], [-22.894, 12.729, 24.959], [-24.577, 15.235, 19.302], [-22.894, 15.699, 24.957], [-24.594, 14.213, 22.563], [-22.892, 11.711, 21.687], [-21.192, 6.705, 23.458], [-19.495, 9.204, 20.794], [-21.202, 8.189, 19.301], [-19.491, 7.723, 24.959], [-21.183, 10.223, 19.289], [-19.49, 10.694, 24.957], [-21.192, 9.209, 22.567], [-19.492, 6.705, 21.687], [-21.193, 11.711, 23.46], [-19.495, 14.219, 20.795], [-21.185, 13.199, 19.289], [-19.49, 12.729, 24.957], [-21.2, 15.234, 19.3], [-19.491, 15.699, 24.959], [-21.193, 14.213, 22.567], [-19.496, 11.711, 21.689], [-17.792, 6.705, 23.457], [-16.096, 9.21, 20.788], [-17.796, 8.198, 19.275], [-16.088, 7.723, 24.952], [-17.804, 10.233, 19.309], [-16.09, 10.693, 24.953], [-17.792, 9.206, 22.562], [-16.097, 6.705, 21.683], [-17.791, 11.711, 23.453], [-16.096, 14.212, 20.788], [-17.807, 13.19, 19.31], [-16.09, 12.729, 24.953], [-17.794, 15.224, 19.275], [-16.088, 15.699, 24.952], [-17.791, 14.217, 22.562], [-16.091, 11.711, 21.682], [-14.391, 6.705, 23.447], [-12.69, 9.209, 20.785], [-14.398, 8.181, 19.313], [-12.691, 7.723, 24.949], [-14.394, 10.216, 19.268], [-12.689, 10.693, 24.95], [-14.391, 9.211, 22.556], [-12.687, 6.705, 21.68], [-14.391, 11.711, 23.452], [-12.69, 14.214, 20.785], [-14.396, 13.207, 19.267], [-12.689, 12.729, 24.95], [-14.396, 15.241, 19.311], [-12.691, 15.699, 24.949], [-14.391, 14.211, 22.556], [-12.693, 11.711, 21.679], [-10.989, 6.705, 23.452], [-9.284, 9.205, 20.789], [-10.989, 8.199, 19.271], [-9.29, 7.723, 24.954], [-10.98, 10.234, 19.309], [-9.292, 10.693, 24.952], [-10.99, 9.206, 22.556], [-9.288, 6.705, 21.682], [-10.99, 11.711, 23.448], [-9.284, 14.218, 20.789], [-10.982, 13.189, 19.31], [-9.292, 12.729, 24.952], [-10.986, 15.223, 19.271], [-9.29, 15.699, 24.954], [-10.99, 14.217, 22.556], [-9.284, 11.711, 21.684], [-14.1, 8.346, 15.956], [-14.1, 5.006, 15.955], [-11.305, 6.676, 15.96], [-8.5, 8.346, 16.024], [-14.099, 1.67, 15.961], [-11.307, 3.34, 15.955], [-8.5, 5.006, 16.024], [-5.647, 6.676, 16.099], [-2.77, 8.347, 16.094], [-11.307, -0.0, 15.955], [-8.496, 1.67, 16.029], [-5.649, 3.341, 16.094], [-2.77, 5.005, 16.094], [0.088, 6.676, 16.03], [-5.649, -0.001, 16.094], [-2.771, 1.67, 16.099], [0.089, 3.341, 16.025], [0.089, -0.001, 16.025], [-13.183, 6.676, 14.496], [-13.186, 3.338, 14.488], [-10.354, 5.008, 14.516], [-7.517, 6.676, 14.608], [-13.186, 10.015, 14.488], [-10.352, 1.67, 14.524], [-7.52, 3.338, 14.6], [-4.68, 5.008, 14.657], [-1.84, 6.676, 14.636], [-10.354, 8.344, 14.515], [-7.52, 10.014, 14.6], [-4.679, 1.67, 14.664], [-1.842, 3.338, 14.629], [-16.015, 5.009, 14.545], [-4.68, 8.344, 14.657], [-1.842, 10.014, 14.629], [-16.013, 1.67, 14.552], [-16.015, 8.344, 14.544], [-12.242, 8.344, 13.054], [-12.242, 5.009, 13.054], [-9.381, 6.676, 13.102], [-6.559, 8.343, 13.177], [-12.239, 1.67, 13.055], [-9.384, 3.337, 13.101], [-6.559, 5.009, 13.177], [-3.755, 6.676, 13.206], [-0.946, 8.344, 13.158], [-9.383, 10.015, 13.101], [-6.557, 1.67, 13.177], [-3.757, 3.338, 13.205], [-0.946, 5.008, 13.158], [-15.106, 6.676, 13.083], [-3.757, 10.015, 13.205], [-0.944, 1.67, 13.158], [-15.109, 3.338, 13.082], [-15.109, 10.014, 13.082], [-14.171, 8.343, 10.181], [-14.171, 5.006, 10.181], [-11.337, 6.675, 10.181], [-8.503, 8.343, 10.181], [-14.171, 1.669, 10.181], [-11.337, 3.337, 10.181], [-8.503, 5.006, 10.181], [-5.668, 6.675, 10.181], [-2.834, 8.343, 10.181], [-11.337, 0.0, 10.181], [-8.503, 1.669, 10.181], [-5.668, 3.337, 10.181], [-2.834, 5.006, 10.181], [0.0, 6.675, 10.181], [-5.668, 0.0, 10.181], [-2.834, 1.669, 10.181], [0.0, 3.337, 10.181], [0.0, 0.0, 10.181], [-13.226, 6.675, 8.734], [-13.226, 3.337, 8.734], [-10.392, 5.006, 8.734], [-7.558, 6.675, 8.734], [-13.226, 10.012, 8.734], [-10.392, 1.669, 8.734], [-7.558, 3.337, 8.734], [-4.724, 5.006, 8.734], [-1.89, 6.675, 8.734], [-10.392, 8.343, 8.734], [-7.558, 10.012, 8.734], [-4.724, 1.669, 8.734], [-1.89, 3.337, 8.734], [-16.061, 5.006, 8.734], [-4.724, 8.343, 8.734], [-1.89, 10.012, 8.734], [-16.061, 1.669, 8.734], [-16.061, 8.343, 8.734], [-12.282, 8.343, 7.283], [-12.282, 5.006, 7.283], [-9.447, 6.675, 7.283], [-6.613, 8.343, 7.283], [-12.282, 1.669, 7.283], [-9.447, 3.337, 7.283], [-6.613, 5.006, 7.283], [-3.779, 6.675, 7.283], [-0.945, 8.343, 7.283], [-9.447, 10.012, 7.283], [-6.613, 1.669, 7.283], [-3.779, 3.337, 7.283], [-0.945, 5.006, 7.283], [-15.116, 6.675, 7.283], [-3.779, 10.012, 7.283], [-0.945, 1.669, 7.283], [-15.116, 3.337, 7.283], [-15.116, 10.012, 7.283]]}}], "notes_on_the_results": {"notes": ["in the first cell, the contact's top layer has distorted, by up to 0.08 Å, as in a charge density wave that fits this cell or by the sheet's pull, while the slab's bottom was held flat, so the barriers and the step in the vacuum level include any change that this makes in the contact", "in the second cell, the contact's top layer has distorted, by up to 0.09 Å, as in a charge density wave that fits this cell or by the sheet's pull, while the slab's bottom was held flat, so the barriers and the step in the vacuum level include any change that this makes in the contact", "in the slab's own method the sheet's valence edge lies at +0.00 eV from the Fermi level, so with 0.1 eV of smearing holes enter that band and hold the Fermi level there; the hole barrier uses HSE06's edge with its spin–orbit shift, which lies at −0.23 eV from that one"]}, "run_times": ["starting structure from the learned potential PET-MAD, 2 runs (108 to 188 atoms): 46 to 91 s each on 16 vCPUs (Intel Xeon).", "r²SCAN+rVV10 relaxation in our DFT code, 2 runs (108 to 188 atoms): 834 to 1,587 s each on 60 vCPUs (AMD EPYC).", "r²SCAN+rVV10 single point in our DFT code, 2 runs (108 to 188 atoms): 86 to 159 s each on 60 vCPUs (AMD EPYC).", "r²SCAN+rVV10 single points on the whole and its two parts in our DFT code, 2 runs (108 to 188 atoms): 214 to 250 s each on 60 vCPUs (AMD EPYC)."]}